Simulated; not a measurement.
{"formula": "Sc3GaO6", "space_group": "Cmc2_1", "property": "Seebeck coefficient against doping and temperature", "of": {"carriers": "holes"}, "method": {"name": "Boltzmann equation at a constant relaxation time, on HSE06's bands with spin–orbit coupling, as our own script fitted them to its levels and r²SCAN's", "program": "The DFT code and BoltzTraP2 26.3.1", "known_error": "In our only tests with gaps over 1 eV in r²SCAN, on three oxides and TiCoSb, whose gaps reach 2.2 eV, it fell short of all 14 measured coefficients, typically by a third."}, "notes": ["BoltzTraP2 interpolated the bands from 261 k-points that symmetry leaves distinct, and misses further points near the edges by about 2 meV.", "Each mass is that of one parabolic band with as many holes and the same conductivity or Seebeck coefficient.", "The values without an axis are for grains of all orientations side by side.", "While one sign of carrier conducts, the coefficient depends on how the relaxation time changes with energy, and not on its length. The second set of values has scattering in proportion to the density of states, which in doped crystals missed measurements by more, nearly always falling short, and sometimes had the wrong sign.", "Doping only moves the Fermi level in the static crystal's bands, which is crude at 10²¹ per cm³. Phonon drag and polarons are left out, and whether the crystal can be so doped or so heated isn't calculated.", "The remaining notes are on the crystal's structure and ground state.", "The gap in r²SCAN is typically 20 to 30% too narrow, by our tests."], "caution": "The crystal's structure or ground state is in some doubt; see the notes after the results.", "structure": {"cell": {"a": 8.285, "b": 10.42, "c": 5.117}, "sites": [["Sc", "4a", 0, 0.0995, 0], ["Sc", "8b", 0.1929, 0.3967, 0.0573], ["Ga", "4a", 0, 0.3038, 0.5798], ["O", "4a", 0, 0.2844, 0.227], ["O", "4a", 0, 0.4625, 0.7453], ["O", "8b", 0.1617, 0.0236, 0.2779], ["O", "8b", 0.1639, 0.2288, 0.7737]], "relaxed_in": "r²SCAN", "starting_structure": "a calculated one from the Alexandria database"}, "values": {"net_doping_per_cm3": [1e+18, 1e+19, 1e+20, 1e+21], "seebeck_coefficient_microvolt_per_K": {"300 K": [579, 382, 195, 83], "600 K": [711, 513, 320, 165], "900 K": [794, 596, 400, 219]}, "seebeck_coefficient_with_scattering_by_density_of_states_microvolt_per_K": {"300 K": [514, 317, 134, -16], "600 K": [613, 415, 221, 48], "900 K": [686, 487, 291, 107]}, "seebeck_coefficient_by_axis_microvolt_per_K": {"a": {"300 K": [577, 379, 191, 58], "600 K": [684, 487, 292, 127], "900 K": [757, 559, 362, 180]}, "b": {"300 K": [578, 381, 195, 100], "600 K": [750, 553, 363, 222], "900 K": [848, 650, 454, 272]}, "c": {"300 K": [593, 397, 220, 163], "600 K": [781, 583, 391, 221], "900 K": [844, 646, 448, 256]}}, "conductivity_over_relaxation_time_1e18_per_ohm_m_s": {"300 K": [0.02, 0.2, 1.9, 13], "600 K": [0.014, 0.14, 1.3, 10], "900 K": [0.0095, 0.095, 0.93, 8.2]}, "conductivity_over_relaxation_time_by_axis_1e18_per_ohm_m_s": {"a": {"300 K": [0.045, 0.45, 4.4, 26], "600 K": [0.028, 0.28, 2.7, 18], "900 K": [0.017, 0.17, 1.6, 13]}, "b": {"300 K": [0.0081, 0.081, 0.78, 5.1], "600 K": [0.0062, 0.062, 0.61, 5.3], "900 K": [0.0054, 0.054, 0.54, 5.2]}, "c": {"300 K": [0.0069, 0.068, 0.66, 7.3], "600 K": [0.007, 0.07, 0.7, 7.2], "900 K": [0.0064, 0.064, 0.64, 6.3]}}, "fermi_level_below_the_valence_band_top_eV": {"300 K": [-0.11, -0.05, 0.02, 0.14], "600 K": [-0.29, -0.17, -0.05, 0.09], "900 K": [-0.52, -0.34, -0.16, 0.03]}, "conductivity_mass_in_electron_masses": {"300 K": [1.4, 1.4, 1.5, 2.2], "600 K": [2.1, 2.1, 2.1, 2.7], "900 K": [3.0, 3.0, 3.0, 3.5]}, "seebeck_mass_in_electron_masses": {"300 K": [1.9, 1.9, 2.0, 2.9], "600 K": [2.7, 2.7, 2.8, 3.5], "900 K": [3.4, 3.4, 3.5, 3.8]}, "highest_power_factor_over_relaxation_time_1e10_W_per_m_K2_s": {"300 K": 8.9, "600 K": 28, "900 K": 39}, "doping_at_that_power_factor_per_cm3": {"300 K": 1e+21, "600 K": 1e+21, "900 K": 1e+21}, "seebeck_coefficient_at_that_power_factor_microvolt_per_K": {"300 K": 83, "600 K": 165, "900 K": 219}, "with_a_coefficient_of_at_least_100_microvolt_per_K": {"highest_power_factor_over_relaxation_time_1e10_W_per_m_K2_s": {"300 K": 8.0}, "doping_at_that_power_factor_per_cm3": {"300 K": 2e+20}, "seebeck_coefficient_at_that_power_factor_microvolt_per_K": {"300 K": 138}}, "gap_of_these_bands_eV": 5.83}, "ground_state": {"method": "r²SCAN", "program": "dft", "energy_above_hull_meV_per_atom": 61, "magnetic_order": "none"}, "notes_on_the_results": {"notes": ["The bands are r²SCAN's, corrected by a fit to HSE06's own levels at 50 k-points. Near the edges the fit misses a point that is left out of it by about 14 meV, on average.", "The bands have a gap of 5.83 eV, against a gap of 4.56 eV in r²SCAN with spin–orbit coupling.", "Within 0.3 eV of their top, the valence bands have maxima at the zone-boundary point k = (0, 1, 0) (one valley), at the zone-boundary point k = (0, 1, 0) (one valley, 0.17 eV lower), at the zone-boundary point k = (0, 1, 0.5) (one valley, 0.22 eV lower), at the zone-boundary point k = (0, 1, 0) (one valley, 0.23 eV lower) and further off at other points. Here k is in the reciprocal axes of the conventional cell. Near the conduction band's bottom the fit misses one of HSE06's own levels by 50 meV. Valleys with a barrier of under 15 meV between them count as one.", "The highest power factor is sought among the dopings of 10¹⁷ to 10²¹ per cm³ that give the coefficient the carriers' own sign, and leave the Fermi level within 0.5 eV of the gap. At 300, 600 and 900 K it is still rising at one of those limits. At 300 K its coefficient is under 100 μV/K in size, so the carriers' own conduction of heat would leave a poor thermoelectric.", "The remaining notes are on the crystal's structure and ground state.", "Another structure of this formula, one from Alexandria in space group R-3, lies 50 meV per atom below the crystal."]}, "run_times": {"this_property": ["r²SCAN+SOC single point with band energies, 8 runs (20 atoms, 48 k-points): from 13 s (bands at 8 k-points) to 43 s (bands at 60 k-points) on 16 vCPUs (AMD EPYC), summing to 4.0 min.", "Gaussian-process model of a hybrid's correction to the bands, 4 runs: 2 to 4 s each on 4 vCPUs (AMD EPYC), summing to 11 s.", "HSE06+SOC single point with band energies, 3 runs (20 atoms, 16 k-points, light settings): from 3.4 min (bands at 12 k-points) to 5.2 min (bands at 18 k-points) on 16 vCPUs (AMD EPYC), summing to 12 min.", "BoltzTraP2, band interpolation and Boltzmann transport (20 atoms, 42 bands, 261 irreducible k-points): 11 s on 4 vCPUs (AMD EPYC).", "BoltzTraP2, band interpolation and search for valleys (20 atoms, 42 bands, 261 irreducible k-points): 4 s on 4 vCPUs (AMD EPYC).", "Together these used 4.3 vCPU-hours."]}}